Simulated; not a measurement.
{"title": "Selective deposition: binding and first reactions of MoOF₄ [tetrafluorooxomolybdenum] on Cu₂O(100) with 5.6 bridging OH per nm² (a model of copper's native oxide)", "notation": "A star marks what is bound to the surface.", "series": [{"series": "Selective deposition: MoOF₄ [tetrafluorooxomolybdenum] on each surface", "what_changes": "the surface"}, {"series": "Selective deposition: each precursor on Cu₂O(100) with 5.6 bridging OH per nm² (a model of copper's native oxide)", "what_changes": "the precursor"}], "method": {"slab": "The slab was cut from the bulk crystal, with 4 planes of Cu, and an H on each outer O of both sides, so that every Cu is Cu(I) with two bonds. The whole slab was relaxed, and its lower half then held. Three anneals of 1.5 ps from 550 K in r²SCAN+rVV10 found no lower form. For this record DFT relaxed all but the 56 held atoms of the slab's 120 (Cu₆₄H₁₆O₄₀), in a periodic cell of 11.96 by 11.96 Å at 90° (1.43 nm²) that is 27.5 Å high.", "dft": "Plane-wave PAW DFT, with a cutoff of 570 eV (around which the plane waves fade out), the Γ point alone, Gaussian smearing of 0.01 eV and a dipole correction. Each gas is one molecule in a box, at the same cutoff. Structures were converged on r²SCAN+rVV10's own forces, to 0.03 eV/Å unless a doubt says otherwise, by our optimiser, in which a learned potential only chooses the next point. Each energy is then a single point with a search for lower electronic states, magnetic ones included. The values in HSE06-D3(BJ), optB88-vdW and rev-vdW-DF2 are such single points on r²SCAN+rVV10's structures, and not those methods' own minima or saddles. ωB97M-V was run only where r²SCAN+rVV10 gives the slab a gap of over 1.2 eV in all the states concerned.", "search_for_poses": "Poses of the whole molecule were proposed by the learned potential PET-MAD-S 1.6.0 and another learned potential, from 208 starts and by brief heating. DFT relaxed 6 of the lowest. The bound state is the lowest that stayed whole, of those and of the reactions' own starts, and a lower one may exist.", "search_for_reactions": "The sorts of reaction were chosen by rule, from the molecule's groups and the face's sites. Each was searched with the potential PET-MAD (PET-MAD-S 1.6, learned from r²SCAN without spin), with D3(BJ) added, from many docked starts at a few sites of each kind and from the lowest poses, by climbing from half-made bonds and by driving them. A second search with a learned potential proposed further paths. DFT followed the likeliest paths of the likeliest sorts, going by their tops and by how firmly their products are held. A product is its own path's, and a lower one may lie at another site. A saddle has a negative curvature in DFT, and was followed down on both sides. No barrier was searched for between the gas, the bound state and a path's own start. A lower path, or another reaction altogether, may exist.", "warnings": "The optimiser's points go through the program's interface for dynamics, which can warn of a trajectory's energy whenever the search jumps to an unrelated structure. A real change of electronic state at a given structure shows against its single point, and is then listed as a doubt.", "states": "All of these are r²SCAN+rVV10's, unless a key names another method. An atom's number is its place in the cell, and a bonded neighbour is any atom within about 1.3 times the sum of the covalent radii, which at a saddle can be a mere contact. Energies count from the surface before the step, with any arriving gas far away. An imaginary wavenumber is from DFT's curvature along a direction that the optimiser's model gave, so its size is a lower limit. Atoms' moments are Hirshfeld's. A slab's gap and edges are those of the whole thin slab at its k-points, surface states and underside included, so they aren't the material's own. Where a molecule has no bound empty level, its LUMO is a state of its box. The dipole is the whole cell's, and is positive where its positive end is on top. Lists of vibrations hold the other atoms still, and so can give a smaller imaginary one. Positions are those of the molecule and the atoms that hold it, with the vacuum along +z."}, "known_errors": ["This method's transition states missed our check against measurements: r²SCAN+rVV10 put 18 of 19, mostly of small molecules on silicon and metals, lower against the gas than experiments do, and was off by 0.38 eV on average (76% of their mean size, or 3.7 decades in a rate at 250 °C), and rev-vdW-DF2 by 0.30 eV (59%). A second check judged r²SCAN+rVV10's mean errors by pass marks that we fixed beforehand. Its measurements are mostly of small molecules, and its desorptions mostly of weakly bound ones, near 200 K. The 55 free-energy barriers to desorption from metals were 22% off, mostly too high, which passes, but is no better than guessing one value for all (rev-vdW-DF2 was 30% off, mostly too low, and misses). Without Au and Ag r²SCAN+rVV10's error is 32%, which would miss. The 31 on bare oxides and graphite were 18% off, which passes (rev-vdW-DF2 was 29% off, and misses). The 20 prefactors of desorption were 1.5 decades off, mostly too high, which only just passes, but is no better than guessing one value for all. The 16 free-energy barriers to a first reaction on metals were 26% off, mostly too low, which misses (rev-vdW-DF2 was 26% off, mostly too low, and misses). The 14 free-energy barriers to a layer's decomposition on metals were 51% off, mostly too high, which misses, and is no better than guessing one value for all (rev-vdW-DF2 was 50% off, and misses). The worst was four times too high, in a perfect layer that left its fragments no free site, and 3 more layers gave no value. The 10 chances that a precursor reacts at a collision were 4.2 decades off, too high in 8, which misses, and is no better than guessing one value for all (rev-vdW-DF2 was 4.0 decades off, too high in 8, and misses). About half of those references are our estimates from the dose that saturates a face, whereas the calculation is for its best site. The 12 chances that H₂ or CH₄ reacts at a collision with a metal were 1.6 decades off, too high in 12, which passes (rev-vdW-DF2 was 1.0 decades off, too high in 10, and passes). The 43 full layers' densities were 27% off, which misses. On metals the outcome was right for 42 of 43 molecules that react on heating, and 18 of 27 that leave whole, which misses. Another 5 of its slowest cases hadn't ended. No rate was checked for a precursor of Mo, Ru or Hf, on a native oxide, or for any precursor on a layer.", "In r²SCAN+rVV10, 39 bound states moved by 0.02 eV on average (1% of the binding), and by 0.2 eV at most. The tops of 34 fastest reactions moved by 0.11 eV (11% of the barrier): four were lower by 0.1 to 0.5 eV, and three were higher, the worst by 0.8 and 1.2 eV. Once a slower reaction's top fell by 0.5 eV, which made it the fastest. Both searches share their potentials and their rules for sites, so they can miss the same path.", "Outside the rates, energies are electronic ones, extrapolated to no smearing, with no zero-point, thermal or entropy terms and no spin–orbit coupling. They hold for this slab and coverage, and the slab's size wasn't varied for this case.", "The face is one ideal slab, without steps, defects or impurities other than any that its description names, and it carries one such molecule in each cell.", "These are calculated steps on ideal slabs, and no forecast of whether or where a film grows, even where the methods agree. A rule that we built on such steps called 22 of 50 published cases of selective deposition rightly (44%), where always saying “no selectivity” gets 25."], "doubts": ["A real native oxide is disordered, can have Cu(II) at its top, and has the metal beneath it. This slab has none of those, and no Cu that lacks a bond.", "Some of these results are doubtful; see the notes after them."], "binding": {"value": {"quantity": "adsorption energy, which is negative where it binds. With its sign turned it's the barrier to desorption, if none lies in the way of adsorption", "eV": {"r²SCAN+rVV10": -1.78, "HSE06-D3(BJ)": -1.51, "optB88-vdW": -1.52, "rev-vdW-DF2": -1.31}, "agreement": "The slab's 4 methods with dispersion agree on the sign, and span 0.47 eV, or 26% of r²SCAN+rVV10's value."}, "relaxed_poses_above_the_lowest_in_r²SCAN+rVV10_eV": "0.00, 0.00, 0.00, 0.05, 0.11, 0.30. These are the relaxations' own energies, before any search for a lower magnetic state.", "held_by": "1 bond between its Mo and the face's O and 4 hydrogen bonds between its F and the face's H", "shortest_distances_Å": {"its Mo to the face's O": 2.48, "its F to the face's H": 1.83}, "its_most_stretched_bond": "Mo–F, by 6%", "states": {"the surface alone": {"bonded_neighbours_Å": {"Cu82": "O79 1.84, O98 1.85", "O103": "H119 0.97, Cu95 1.85, Cu87 1.85"}, "bader_charges_e": {"Cu82": 0.59, "O103": -1.16}, "gap_eV": {"r²SCAN+rVV10": 1.15, "HSE06-D3(BJ)": 2.39}, "band_edges_from_the_vacuum_eV": {"r²SCAN+rVV10": {"highest_filled": -4.15, "lowest_empty": -3.0}, "HSE06-D3(BJ)": {"highest_filled": -4.9, "lowest_empty": -2.5}}, "dipole_e_Å": 0.01}, "the free molecule": {"bonded_neighbours_Å": {"Mo121": "O122 1.65, F125 1.84, F123 1.84, F124 1.84, F126 1.84", "F124": "Mo121 1.84"}, "bader_charges_e": {"Mo121": 3.0, "F124": -0.58}, "homo_lumo_gap_eV": {"r²SCAN+rVV10": 4.72, "HSE06-D3(BJ)": 6.05}}, "the bound molecule": {"bonded_neighbours_Å": {"Cu82": "O98 1.85, O79 1.85, Cu66 2.80, Cu91 2.81", "O103": "H119 0.97, Cu87 1.86, Cu95 1.86, Mo121 2.48", "Mo121": "O122 1.65, O103 2.48, F126 1.90, F123 1.93, F125 1.93, F124 1.96", "F124": "Mo121 1.96"}, "bader_charges_e": {"Cu82": 0.68, "O103": -1.2, "Mo121": 2.75, "F124": -0.73, "sum over the atoms from the gas": -0.77}, "moments_muB": {"cell": 0.0, "Mo121": -0.68}, "gap_eV": {"r²SCAN+rVV10": 0.11, "HSE06-D3(BJ)": 0.46}, "dipole_e_Å": -0.89}}, "vibrations": {"method": "r²SCAN+rVV10, harmonic, with imaginary wavenumbers written as negative", "moving_atoms": "H4F4MoO2", "zero_point_energy_less_the_reactants_eV": 0.03, "wavenumbers_per_cm": [3669, 3559, 3469, 3467, 1060, 909, 908, 890, 848, 793, 730, 728, 672, 597, 573, 506, 504, 476, 471, 289, 283, 273, 261, 218, 216, 216, 160, 110, 101, 91, 71, 45, 38]}, "positions_Å": "Cu66 4.47 8.97 11.86; O79 6.00 11.96 12.86; Cu82 5.89 10.38 13.82; Cu87 8.93 13.40 13.88; Cu91 3.09 10.53 13.88; Cu95 8.93 10.52 13.89; O98 5.74 8.97 15.00; O103 8.90 11.96 15.06; H119 9.70 11.96 15.61; Mo121 7.44 11.96 17.07; O122 6.57 11.96 18.47; F123 7.63 10.09 16.65; F124 6.04 11.96 15.70; F125 7.63 13.83 16.65; F126 9.25 11.96 17.63"}, "reactions": [{"sort": "exchange of its F with the face's O–H", "equation": "O–H* + MoOF₄ → O–MoOF₃* + HF", "reacting_bonds": {"where_the_path's_search_began": "at an OH bonded to two Cu, with that group's own hydrogen", "bonds_to_form": ["H119–F126", "Mo121–O103"], "bonds_to_break": ["O103–H119"], "bonds_free_to_break_or_stay": ["Mo121–F126"]}, "outcome": "One saddle was found on the path.", "doubts": ["Some of these results are doubtful; see the notes after them."], "values": [{"quantity": "barrier, from the bound molecule to the highest saddle", "eV": {"r²SCAN+rVV10": 0.65, "HSE06-D3(BJ)": 0.64, "optB88-vdW": 0.77, "rev-vdW-DF2": 0.76}, "agreement": "The slab's 4 methods with dispersion span 0.13 eV, or 20% of r²SCAN+rVV10's value."}, {"quantity": "energy of the highest saddle, from the reactants apart", "eV": {"r²SCAN+rVV10": -1.14, "HSE06-D3(BJ)": -0.86, "optB88-vdW": -0.75, "rev-vdW-DF2": -0.54}, "agreement": "The slab's 4 methods with dispersion agree on the sign, and span 0.60 eV, or 53% of r²SCAN+rVV10's value."}, {"quantity": "reaction energy with all the products on the surface, from the reactants apart", "eV": {"r²SCAN+rVV10": -1.53, "HSE06-D3(BJ)": -1.25, "optB88-vdW": -1.11, "rev-vdW-DF2": -0.9}, "agreement": "The slab's 4 methods with dispersion agree on the sign, and span 0.63 eV, or 41% of r²SCAN+rVV10's value."}, {"quantity": "reaction energy with the by-product in the gas, from the reactants apart", "eV": {"r²SCAN+rVV10": -0.96, "HSE06-D3(BJ)": -0.79, "optB88-vdW": -0.7, "rev-vdW-DF2": -0.55}, "agreement": "The slab's 4 methods with dispersion agree on the sign, and span 0.41 eV, or 43% of r²SCAN+rVV10's value."}, {"quantity": "desorption energy of the by-product, which includes the surface's relaxation afterwards, with no barrier searched for", "eV": {"r²SCAN+rVV10": 0.57, "HSE06-D3(BJ)": 0.46, "optB88-vdW": 0.41, "rev-vdW-DF2": 0.35}, "agreement": "The slab's 4 methods with dispersion agree on the sign, and span 0.22 eV, or 39% of r²SCAN+rVV10's value."}], "notes": ["HSE06-D3(BJ)'s values are less sure, since the program warned of the path's start, the saddle, the path's end and the surface after the step (gap may close)."], "states": [{"state": "the path's start", "is": "a minimum", "energy_eV": -1.78, "lengths_Å": {"H119–F126": 2.01, "Mo121–O103": 2.47, "O103–H119": 0.97, "Mo121–F126": 1.91}, "bonded_neighbours_Å": {"O103": "H119 0.97, Cu87 1.86, Cu95 1.86, Mo121 2.47", "H119": "O103 0.97", "Mo121": "O122 1.65, O103 2.47, F126 1.91, F125 1.94, F123 1.94, F124 1.97", "F126": "Mo121 1.91"}, "bader_charges_e": {"O103": -1.2, "H119": 0.6, "Mo121": 2.71, "F126": -0.67, "sum over the atoms from the gas": -0.85}, "moments_muB": {"cell": 0.0, "Mo121": 0.75}, "gap_eV": {"r²SCAN+rVV10": 0.11, "HSE06-D3(BJ)": 0.52}, "dipole_e_Å": -0.98}, {"state": "the saddle", "is": "a saddle", "energy_eV": -1.14, "lengths_Å": {"H119–F126": 0.99, "Mo121–O103": 2.07, "O103–H119": 1.46, "Mo121–F126": 2.53}, "angles_deg": {"O103–H119–F126": 146, "Mo121–F126–H119": 70, "H119–O103–Mo121": 83, "F126–Mo121–O103": 60}, "imaginary_wavenumber_per_cm": 94, "bonded_neighbours_Å": {"O103": "Cu95 1.83, Cu87 1.83, Mo121 2.07", "H119": "F126 0.99", "Mo121": "O122 1.66, O103 2.07, F124 1.92, F123 1.96, F125 1.97, F126 2.53", "F126": "H119 0.99, Mo121 2.53"}, "bader_charges_e": {"O103": -1.2, "H119": 0.71, "Mo121": 2.61, "F126": -0.77}, "moments_muB": {"cell": 0.0, "Mo121": 0.88}, "gap_eV": {"r²SCAN+rVV10": 0.1, "HSE06-D3(BJ)": 0.44}, "dipole_e_Å": -0.98}, {"state": "the path's end", "is": "a minimum", "energy_eV": -1.53, "lengths_Å": {"H119–F126": 0.97, "Mo121–O103": 1.97, "O103–H119": 1.51, "Mo121–F126": 3.78}, "bonded_neighbours_Å": {"O103": "Cu87 1.86, Cu95 1.86, Mo121 1.97", "H119": "F126 0.97", "Mo121": "O122 1.66, O103 1.97, F124 1.93, F125 1.96, F123 1.96", "F126": "H119 0.97"}, "bader_charges_e": {"O103": -1.17, "H119": 0.72, "Mo121": 2.59, "F126": -0.79}, "moments_muB": {"cell": 0.0, "Mo121": 0.85}, "gap_eV": {"r²SCAN+rVV10": 0.11, "HSE06-D3(BJ)": 0.46}, "dipole_e_Å": -0.75}, {"state": "the surface after the step", "is": "a minimum", "lengths_Å": {"Mo121–O103": 1.92}, "bonded_neighbours_Å": {"O103": "Cu87 1.84, Cu95 1.84, Mo121 1.92", "Mo121": "O122 1.66, O103 1.92, F124 1.93, F123 1.97, F125 1.97"}, "bader_charges_e": {"O103": -1.12, "Mo121": 2.62}, "moments_muB": {"cell": 0.0, "Mo121": 0.77}, "gap_eV": {"r²SCAN+rVV10": 0.11, "HSE06-D3(BJ)": 0.44}, "band_edges_from_the_vacuum_eV": {"r²SCAN+rVV10": {"highest_filled": -5.15, "lowest_empty": -5.04}, "HSE06-D3(BJ)": {"highest_filled": -5.94, "lowest_empty": -5.5}}, "dipole_e_Å": -0.79}, {"state": "the leaving gas", "is": "a molecule of HF", "lengths_Å": {"H119–F126": 0.92}, "bonded_neighbours_Å": {"H119": "F126 0.92", "F126": "H119 0.92"}, "bader_charges_e": {"H119": 0.72, "F126": -0.72}, "homo_lumo_gap_eV": {"r²SCAN+rVV10": 9.74, "HSE06-D3(BJ)": 10.74}}], "vibrations_at_its_top": {"method": "r²SCAN+rVV10, harmonic, with imaginary wavenumbers written as negative", "moving_atoms": "H4F4MoO2", "zero_point_energy_less_the_reactants_eV": -0.03, "wavenumbers_per_cm": [3583, 3443, 3436, 2706, 1063, 1013, 946, 941, 919, 875, 748, 745, 631, 619, 572, 570, 524, 500, 384, 276, 271, 236, 226, 214, 179, 151, 143, 101, 74, 61, 47, 40, -91]}, "positions_Å": {"the saddle": "Cu87 9.09 13.42 13.82; Cu95 9.09 10.50 13.82; O103 9.19 11.96 14.92; H119 10.26 11.95 15.91; Mo121 7.97 11.96 16.59; O122 8.12 11.97 18.24; F123 7.94 10.03 16.23; F124 6.13 11.97 16.05; F125 7.95 13.90 16.23; F126 10.49 11.95 16.88", "the surface after the step": "Cu87 9.17 13.38 13.85; Cu95 9.17 10.54 13.85; O103 9.27 11.96 15.02; Mo121 8.00 11.96 16.45; O122 8.70 11.96 17.96; F123 7.85 10.02 16.14; F124 6.08 11.96 16.26; F125 7.85 13.90 16.14"}, "notes_on_the_results": {"doubts": ["Another proposed path, which might be lower, came to nothing in DFT. The path has a hump, at which no saddle was found."]}}, {"sort": "scission of its Mo–F bond", "equation": "MoOF₄ → MoOF₃* + F*", "reacting_bonds": {"where_the_path's_search_began": "with the molecule's Mo brought to an OH bonded to two Cu, and its F to a Cu atom bonded to two O, across the bond between those", "bonds_to_form": ["Mo121–O103", "F125–Cu87"], "bonds_to_break": ["Mo121–F125"], "bonds_free_to_break_or_stay": ["O103–Cu87"]}, "outcome": "One saddle was found on the path.", "doubts": ["Some of these results are doubtful; see the notes after them."], "values": [{"quantity": "barrier, from the bound molecule to the highest saddle", "eV": {"r²SCAN+rVV10": 0.96, "HSE06-D3(BJ)": 1.04, "optB88-vdW": 1.12, "rev-vdW-DF2": 1.12}, "agreement": "The slab's 4 methods with dispersion span 0.16 eV, or 17% of r²SCAN+rVV10's value."}, {"quantity": "energy of the highest saddle, from the reactants apart", "eV": {"r²SCAN+rVV10": -0.82, "HSE06-D3(BJ)": -0.46, "optB88-vdW": -0.4, "rev-vdW-DF2": -0.19}, "agreement": "The slab's 4 methods with dispersion agree on the sign, and span 0.63 eV, or 77% of r²SCAN+rVV10's value."}, {"quantity": "reaction energy with all the products on the surface, from the reactants apart", "eV": {"r²SCAN+rVV10": -1.08, "HSE06-D3(BJ)": -0.75, "optB88-vdW": -0.61, "rev-vdW-DF2": -0.41}, "agreement": "The slab's 4 methods with dispersion agree on the sign, and span 0.67 eV, or 62% of r²SCAN+rVV10's value."}], "notes": ["HSE06-D3(BJ)'s values are less sure, since the program warned of the path's start (gap may close)."], "states": [{"state": "the saddle", "is": "a saddle", "energy_eV": -0.82, "lengths_Å": {"Mo121–O103": 2.12, "F125–Cu87": 2.09, "Mo121–F125": 2.96, "O103–Cu87": 1.94}, "angles_deg": {"F125–Mo121–O103": 60, "Cu87–O103–Mo121": 121, "Mo121–F125–Cu87": 87, "O103–Cu87–F125": 81}, "imaginary_wavenumber_per_cm": 95, "bonded_neighbours_Å": {"Cu87": "O80 1.87, O103 1.94, F125 2.09, Cu96 2.77, Cu71 2.79", "O103": "H119 0.98, Cu95 1.88, Cu87 1.94, Mo121 2.12", "Mo121": "O122 1.65, O103 2.12, F123 1.90, F126 1.92, F124 1.96", "F125": "Cu87 2.09"}, "bader_charges_e": {"Cu87": 0.72, "O103": -1.19, "Mo121": 2.6, "F125": -0.81, "sum over the atoms from the gas": -1.0}, "moments_muB": {"cell": 0.0, "Mo121": -0.87, "Cu87": 0.14}, "gap_eV": {"r²SCAN+rVV10": 0.13, "HSE06-D3(BJ)": 0.56}, "dipole_e_Å": -1.0}, {"state": "the path's end", "is": "a minimum", "energy_eV": -1.08, "lengths_Å": {"Mo121–O103": 2.07, "F125–Cu87": 2.16, "Mo121–F125": 4.3, "O103–Cu87": 1.97}, "bonded_neighbours_Å": {"Cu87": "O80 1.90, O103 1.97, F125 2.16", "O103": "H119 0.97, Cu87 1.97, Cu95 1.97, Mo121 2.07", "Mo121": "O122 1.65, O103 2.07, F123 1.91, F124 1.93, F126 1.93", "F125": "Cu87 2.16, Cu93 2.21"}, "bader_charges_e": {"Cu87": 0.68, "O103": -1.18, "Mo121": 2.59, "F125": -0.8, "sum over the atoms from the gas": -1.04}, "moments_muB": {"cell": 0.0, "Mo121": -0.85, "Cu93": 0.2}, "gap_eV": {"r²SCAN+rVV10": 0.14, "HSE06-D3(BJ)": 0.66}, "dipole_e_Å": -0.77, "other_bonds_since_the_reactants": "Cu93–F125 formed"}], "notes_on_the_results": {"doubts": ["Another proposed path, which might be lower, came to nothing in DFT. The path has a hump, at which no saddle was found."]}}, {"sort": "addition of the face's O–H to its oxo ligand", "equation": "O–H* + MoOF₄ → O–MoF₄(OH)*", "reacting_bonds": {"where_the_path's_search_began": "at an OH bonded to two Cu, with that group's own hydrogen, from a start that also touches an OH bonded to two Cu", "bonds_to_form": ["H119–O122", "Mo121–O103"], "bonds_to_break": ["O103–H119"], "pairs_that_the_search_drew_together": ["Mo121–O100"]}, "outcome": "One saddle was found on the path. The product has a lower form, which a learned potential found and DFT relaxed, and the way to it wasn't calculated. The reaction energy is that form's.", "values": [{"quantity": "barrier, from the bound molecule to the highest saddle", "eV": {"r²SCAN+rVV10": 1.16, "HSE06-D3(BJ)": 1.31, "optB88-vdW": 1.19, "rev-vdW-DF2": 1.16}, "agreement": "The slab's 4 methods with dispersion span 0.15 eV, or 13% of r²SCAN+rVV10's value."}, {"quantity": "energy of the highest saddle, from the reactants apart", "eV": {"r²SCAN+rVV10": -0.63, "HSE06-D3(BJ)": -0.19, "optB88-vdW": -0.33, "rev-vdW-DF2": -0.15}, "agreement": "The slab's 4 methods with dispersion agree on the sign, and span 0.48 eV, or 76% of r²SCAN+rVV10's value."}, {"quantity": "reaction energy with all the products on the surface, from the reactants apart", "eV": {"r²SCAN+rVV10": -1.41, "HSE06-D3(BJ)": -1.17, "optB88-vdW": -1.31, "rev-vdW-DF2": -1.15}, "agreement": "The slab's 4 methods with dispersion agree on the sign, and span 0.26 eV, or 18% of r²SCAN+rVV10's value."}], "notes": ["HSE06-D3(BJ)'s values are less sure, since the program warned of the saddle, the path's end and the settled product (dispersion reference change, gap may close)."], "states": [{"state": "the saddle", "is": "a saddle", "energy_eV": -0.63, "lengths_Å": {"H119–O122": 1.1, "Mo121–O103": 2.21, "O103–H119": 1.38, "Mo121–O100": 4.06}, "angles_deg": {"O103–H119–O122": 134, "H119–O103–Mo121": 67}, "imaginary_wavenumber_per_cm": 861, "bonded_neighbours_Å": {"O100": "H116 0.97, Cu84 1.82, Cu92 1.85", "O103": "Cu95 1.82, Cu87 1.82, Mo121 2.21", "H119": "O122 1.10, Mo121 2.10", "Mo121": "O122 1.78, O103 2.21, F124 1.85, F123 1.93, F126 1.93, F125 1.93, H119 2.10", "O122": "H119 1.10, Mo121 1.78"}, "bader_charges_e": {"O100": -1.18, "O103": -1.19, "H119": 0.63, "Mo121": 2.77, "O122": -0.98, "sum over the atoms from the gas": -0.88}, "moments_muB": {"cell": 0.0, "Mo121": 0.79}, "gap_eV": {"r²SCAN+rVV10": 0.12, "HSE06-D3(BJ)": 0.52}, "dipole_e_Å": -0.91}, {"state": "the settled product", "bonded_neighbours_Å": {"O100": "H116 0.97, Cu84 1.83, Cu92 1.84", "O103": "Cu95 1.82, Cu87 1.82, Mo121 1.85", "H119": "O122 0.99", "Mo121": "O122 1.83, O103 1.85, F124 1.86, F125 1.89, F123 1.90, F126 1.92", "O122": "H119 0.99, Mo121 1.83"}, "bader_charges_e": {"O100": -1.17, "O103": -1.07, "H119": 0.65, "Mo121": 3.01, "O122": -1.09}, "gap_eV": {"r²SCAN+rVV10": 0.41, "HSE06-D3(BJ)": 0.91}, "dipole_e_Å": -0.84}]}], "rates": {"about": "Rates are by transition-state theory, from each named method's energies on r²SCAN+rVV10's structures, with a value for each temperature. The spread is the range of the methods' logarithms. rev-vdW-DF2 and optB88-vdW are close kin, so their agreement shows little. Gases are ideal, with their translation, rigid rotation, symmetry number and spin. Calculated vibrations are r²SCAN+rVV10's harmonic ones, of the whole molecule and of the surface's light atoms that it engages. A small imaginary one counts as real, and any under 50 cm⁻¹ is raised to that. Estimated vibrations come from a rule of ours, which turns a gas's rigid motions into soft vibrations and is fitted to calculated ones, so their prefactors are only typical ones. On 919 calculated states, most of them outside that fit, it misses the free energy's thermal part by 12% on average (about 13-fold in a rate at 280 °C), and by far more with bulky ligands, so it's shifted to match a like calculated state where there is one. Every site is taken to cover 0.2 nm², to match the calculated one, to ignore its neighbours and to trap each molecule that strikes it while it's empty. Desorption follows from that by detailed balance. “At once” marks a constant over kT/h, about 10¹³ s⁻¹, where this theory fails and no spread is given. A reaction's rate is how fast an unreacted site is converted for good, if that were its only reaction. A product can fall back until its by-product leaves, or until a further step uses it up, which is assumed to take a second. Only the time that a site spends unreacted is counted, so a rate can exceed that step's. The rate includes the wait for a molecule, so it can't exceed the collisions, and methods that all reach that limit may still differ on the barrier. Tunnelling, other conformers and a weakly bound molecule's free gliding are left out, so the spread isn't the whole error. These are single steps on an ideal face, and not rates of growth.", "celsius": [150, 250, 350, 450], "gas_pressure_Pa": 10, "log10_collisions_with_a_site_per_second": [4.3, 4.2, 4.2, 4.2], "the_whole_molecule": {"vibrations": "calculated", "entropy_of_adsorption_J_per_mol_K_at_250_C_and_1_bar": -175, "desorption": {"log10_prefactor_per_second_at_250_C": 17.1, "arrhenius_activation_energy_eV_at_250_C": {"r²SCAN+rVV10": 1.68, "rev-vdW-DF2": 1.21, "optB88-vdW": 1.42, "HSE06-D3(BJ)": 1.41}, "log10_rate_constant_per_second": {"r²SCAN+rVV10": [-2.9, 0.9, 3.5, 5.4], "rev-vdW-DF2": [2.7, 5.5, 7.4, 8.7], "optB88-vdW": [0.2, 3.4, 5.6, 7.2], "HSE06-D3(BJ)": [0.4, 3.6, 5.8, 7.3], "spread": [5.6, 4.6, 3.9, 3.3]}}, "log10_share_of_sites_taken_if_it_did_not_react": {"r²SCAN+rVV10": [0.0, 0.0, -0.1, -1.2], "rev-vdW-DF2": [0.0, -1.3, -3.2, -4.5], "optB88-vdW": [0.0, -0.1, -1.4, -3.0], "HSE06-D3(BJ)": [0.0, -0.1, -1.6, -3.2], "spread": [0.0, 1.3, 3.1, 3.3]}}, "reactions": [{"equation": "O–H* + MoOF₄ → O–MoOF₃* + HF", "vibrations": "calculated", "over_its_transition_state_from_the_bound_molecule": {"log10_prefactor_per_second_at_250_C": 13.0, "arrhenius_activation_energy_eV_at_250_C": {"r²SCAN+rVV10": 0.6, "rev-vdW-DF2": 0.72, "optB88-vdW": 0.72, "HSE06-D3(BJ)": 0.6}, "log10_rate_constant_per_second": {"r²SCAN+rVV10": [5.9, 7.2, 8.2, 8.8], "rev-vdW-DF2": [4.5, 6.1, 7.2, 8.0], "optB88-vdW": [4.4, 6.1, 7.2, 8.0], "HSE06-D3(BJ)": [5.9, 7.3, 8.2, 8.9], "spread": [1.5, 1.2, 1.0, 0.9]}}, "log10_reverse_rate_constant_per_second": {"r²SCAN+rVV10": [7.8, 8.7, 9.3, 9.7], "rev-vdW-DF2": [8.3, 9.1, 9.6, 10.0], "optB88-vdW": [8.3, 9.1, 9.6, 10.0], "HSE06-D3(BJ)": [7.9, 8.8, 9.4, 9.8], "spread": [0.5, 0.4, 0.3, 0.3]}, "desorption_of_its_by_product": {"log10_prefactor_per_second_at_250_C": 15.5, "arrhenius_activation_energy_eV_at_250_C": {"r²SCAN+rVV10": 0.5, "rev-vdW-DF2": 0.28, "optB88-vdW": 0.33, "HSE06-D3(BJ)": 0.39}, "log10_rate_constant_per_second": {"r²SCAN+rVV10": [9.6, 10.7, 11.5, 12.0], "rev-vdW-DF2": [12.2, 12.8, "at once", "at once"], "optB88-vdW": [11.5, 12.3, 12.8, 13.2], "HSE06-D3(BJ)": [10.9, 11.8, 12.4, 12.8], "spread": [2.6, 2.1, null, null]}}, "log10_chance_that_a_colliding_molecule_reacts_before_it_leaves": {"r²SCAN+rVV10": [0.0, 0.0, 0.0, 0.0], "rev-vdW-DF2": [0.0, -0.1, -0.4, -0.7], "optB88-vdW": [0.0, 0.0, 0.0, -0.1], "HSE06-D3(BJ)": [0.0, 0.0, 0.0, 0.0], "spread": [0.0, 0.1, 0.4, 0.7]}, "log10_rate_per_site_per_second_if_it_were_the_only_reaction": {"r²SCAN+rVV10": [4.3, 4.2, 4.2, 4.2], "rev-vdW-DF2": [4.1, 4.1, 3.8, 3.4], "optB88-vdW": [4.0, 4.2, 4.2, 4.1], "HSE06-D3(BJ)": [4.3, 4.2, 4.2, 4.1], "spread": [0.3, 0.1, 0.4, 0.8]}}, {"equation": "MoOF₄ → MoOF₃* + F*", "note": "By r²SCAN+rVV10 at 150 °C its product mostly falls back, so its rate rests on the assumed further step, and would be higher if that is quicker.", "vibrations": "calculated and estimated", "over_its_transition_state_from_the_bound_molecule": {"log10_prefactor_per_second_at_250_C": 13.0, "log10_rate_constant_per_second": {"r²SCAN+rVV10": [1.5, 3.7, 5.2, 6.3], "rev-vdW-DF2": [-0.3, 2.2, 3.9, 5.2], "optB88-vdW": [-0.4, 2.1, 3.9, 5.1], "HSE06-D3(BJ)": [0.5, 2.9, 4.5, 5.7], "spread": [1.9, 1.6, 1.3, 1.2]}}, "log10_rate_per_site_per_second_if_it_were_the_only_reaction": {"r²SCAN+rVV10": [-8.0, -6.5, -5.6, -6.0], "rev-vdW-DF2": [-10.4, -9.7, -10.2, -10.6], "optB88-vdW": [-10.5, -8.6, -8.6, -9.2], "HSE06-D3(BJ)": [-8.7, -7.1, -7.5, -8.3], "spread": [2.5, 3.2, 4.6, 4.6]}}, {"equation": "O–H* + MoOF₄ → O–MoF₄(OH)*", "note": "By r²SCAN+rVV10 at 150 °C its product mostly falls back, so its rate rests on the assumed further step, and would be higher if that is quicker.", "vibrations": "calculated and estimated", "over_its_transition_state_from_the_bound_molecule": {"log10_prefactor_per_second_at_250_C": 13.0, "log10_rate_constant_per_second": {"r²SCAN+rVV10": [-0.2, 2.3, 4.1, 5.3], "rev-vdW-DF2": [-0.2, 2.3, 4.1, 5.3], "optB88-vdW": [-0.6, 2.0, 3.8, 5.1], "HSE06-D3(BJ)": [-2.0, 0.8, 2.8, 4.2], "spread": [1.8, 1.5, 1.3, 1.1]}}, "log10_rate_per_site_per_second_if_it_were_the_only_reaction": {"r²SCAN+rVV10": [-4.1, -3.3, -2.9, -3.7], "rev-vdW-DF2": [-1.6, -2.6, -4.3, -5.5], "optB88-vdW": [-2.2, -1.8, -2.9, -4.3], "HSE06-D3(BJ)": [-3.6, -3.0, -4.1, -5.3], "spread": [2.5, 1.5, 1.4, 1.8]}}]}, "notes_on_the_results": {"doubts": ["In r²SCAN+rVV10 both the bound molecule and the face have gained spin, so an electron has probably moved between them, and the binding includes that.", "D3's coefficients for Mo switch near these structures, by a step of about 0.10 eV for each such atom, so HSE06-D3(BJ)'s values are less sure."]}, "run_times": ["placing of the adsorbate's starts, by geometry alone: 3 s on 4 vCPUs (Intel Xeon).", "relaxations with a learned potential, and not DFT, 2 runs (126 atoms): 2 to 30 s each on one shared H100.", "anneals by molecular dynamics, and relaxations with a learned potential, and not DFT, 4 runs (124 to 126 atoms): 31 to 54 s each on one shared H100.", "search for poses with the learned potential PET-MAD-S 1.6.0 and D3 (126 atoms): 1,036 s on 16 vCPUs (AMD EPYC).", "r²SCAN+rVV10 relaxation, with the learned potential PET-MAD choosing the steps, 15 runs (120 to 126 atoms): 71 to 433 s each on 16 vCPUs (AMD EPYC, Intel Xeon).", "r²SCAN+rVV10 single point, with a search for lower electronic states, 28 runs (120 to 126 atoms): 146 to 1,153 s each on 16 vCPUs (AMD EPYC, Intel Xeon).", "r²SCAN+rVV10 relaxation of a molecule in the DFT code, with the learned potential PET-MAD choosing the steps, 2 runs (2 to 6 atoms): 30 to 36 s each on 8 vCPUs (AMD EPYC, Intel Xeon).", "r²SCAN+rVV10 single point of a molecule in the DFT code, with a search for lower electronic states, 2 runs (2 to 6 atoms): 36 to 47 s each on 8 vCPUs (AMD EPYC, Intel Xeon).", "search for the step's paths with the learned potential PET-MAD and D3(BJ), 3 runs (126 atoms): 1,945 to 3,364 s each on 32 vCPUs (AMD EPYC).", "first guesses at the step's saddles with the learned potential PET-MAD and D3(BJ), 3 runs (126 atoms): 312 to 326 s each on 16 vCPUs (AMD EPYC, Intel Xeon).", "searches for saddles and their ends with a learned potential, and not DFT, 9 runs (126 atoms): 17 to 238 s each on one shared H100.", "turning groups about their bonds, with no energies, 3 runs: 2 s each on 4 vCPUs (AMD EPYC).", "checks of the proposed structures with the learned potential PET-MAD and D3(BJ), 3 runs (126 atoms): 333 to 358 s each on 8 vCPUs (AMD EPYC, Intel Xeon).", "r²SCAN+rVV10 search for saddles and their ends in the DFT code, with the learned potential PET-MAD choosing the steps, 6 runs (126 atoms): 1,809 to 22,918 s each on 32 vCPUs (AMD EPYC, Intel Xeon).", "rev-vdW-DF2 single point of a molecule in the DFT code, with a search for lower electronic states, 2 runs (2 to 6 atoms): 29 to 35 s each on 8 vCPUs (AMD EPYC, Intel Xeon).", "optB88-vdW single point of a molecule in the DFT code, with a search for lower electronic states, 2 runs (2 to 6 atoms): 25 to 35 s each on 8 vCPUs (AMD EPYC, Intel Xeon).", "HSE06-D3(BJ) single point of a molecule in the DFT code, with a search for lower electronic states, 2 runs (2 to 6 atoms): 33 to 41 s each on 8 vCPUs (AMD EPYC, Intel Xeon).", "rev-vdW-DF2 single point, with a search for lower electronic states, 3 runs (120 to 126 atoms): 56 to 205 s each on 16 vCPUs (AMD EPYC, Intel Xeon).", "optB88-vdW single point, with a search for lower electronic states, 3 runs (120 to 126 atoms): 91 to 362 s each on 16 vCPUs (AMD EPYC, Intel Xeon).", "HSE06-D3(BJ) single point, with a search for lower electronic states, 3 runs (120 to 126 atoms): 815 to 1,955 s each on 16 vCPUs (Intel Xeon).", "rev-vdW-DF2 single points on 4 structures in the DFT code, with a search for lower electronic states (126 atoms): 621 s on 16 vCPUs (AMD EPYC).", "optB88-vdW single points on 4 structures in the DFT code, with a search for lower electronic states (126 atoms): 2,643 s on 16 vCPUs (Intel Xeon).", "HSE06-D3(BJ) single points on 4 structures in the DFT code, with a search for lower electronic states (126 atoms): 3,636 s on 16 vCPUs (AMD EPYC).", "rev-vdW-DF2 single points on 3 structures in the DFT code, with a search for lower electronic states, 2 runs (126 atoms): 446 to 451 s each on 16 vCPUs (AMD EPYC).", "optB88-vdW single points on 3 structures in the DFT code, with a search for lower electronic states, 2 runs (126 atoms): 347 to 451 s each on 16 vCPUs (AMD EPYC).", "HSE06-D3(BJ) single points on 3 structures in the DFT code, with a search for lower electronic states, 2 runs (126 atoms): 2,708 to 4,850 s each on 16 vCPUs (AMD EPYC).", "r²SCAN+rVV10 force constants by finite differences in the DFT code, 9 runs (120 to 126 atoms): 479 to 3,404 s each on 16 vCPUs (AMD EPYC, Intel Xeon).", "r²SCAN+rVV10 force constants by finite differences in the DFT code, 2 runs (2 to 6 atoms): 93 to 301 s each on 8 vCPUs (Intel Xeon)."]}